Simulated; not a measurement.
{"formula": "CaAlF5", "space_group": "C2/c", "property": "point defect", "of": {"defect": "Si on Al's site"}, "method": {"name": "r²SCAN supercell at one k-point, searched from several starting structures in PBEsol, relaxed in VASP, given its energies by single points in our DFT code, corrected for its size, and set against HSE06's band edges", "program": "VASP 6.6.1 for the supercells' structures, with our DFT code for their energies, our DFT code for the band edges and the permittivity, and pydefect 0.10.1 for the correction", "known_error": "Twenty donors' levels were 0.15 eV from measured ones on average, but the seven deeper than 0.1 eV were 0.4 off and the worst 1.4; formation energies were 0.5 eV off for Schottky and Frenkel pairs, nearly all in halides, and a like calculation of neutral oxygen vacancies was 0.8 eV off. All those tests but the oxygen vacancies' had VASP's energies for the supercells, and not our DFT code's. The cells weren't relaxed again in our DFT code, which would usually change the energies only slightly."}, "notes": ["Charges from +1 to −1 were calculated, in a supercell of 70 atoms whose images lie 9.7 Å apart. There, at one mean-value k-point, away from Γ, VASP relaxed twelve defect structures with PBEsol, and then, with r²SCAN, the best at each charge that the defect held. A relaxation stops, often at its first step in the second functional, once it is predicted to gain under 4 meV more in the first or 8 meV in the second, and that gain is counted. One that runs out of steps may have up to 50 meV left. The size correction (after Kumagai and Oba) uses a static permittivity of 4.4 to 6.6 by axis.", "The remaining notes are on the crystal's structure and ground state.", "The gap of a halide in r²SCAN is typically 25 to 35% too narrow, by our tests."], "caution": "Some of these results are doubtful; see the notes after them.", "values": {"host_band_gap_eV": 9.63, "stable_charges": [1, -1], "transition_levels": [{"charges": "+1/-1", "above_valence_band_eV": 7.92, "below_conduction_band_eV": 1.71}], "formation_energy_with_fermi_level_at_valence_band_top_eV": {"+1": -5.21, "0": 3.24, "-1": 10.64}, "formation_energy_with_fermi_level_in_mid_gap_eV": -0.39, "growth_for_these_energies": {"favours_the_defect": "most", "chemical_potentials_from_elements_at_0_K_eV": {"Si": 0.0, "Al": -2.41}, "in_equilibrium_with": ["the phases into which the crystal would decompose, in its place", "elemental Si", "solid AlF₃ from the Materials Project", "solid CaF₂ from the Materials Project", "solid CaSiF₆ (structure by analogy)"]}}, "structure": {"cell": {"a": 8.722, "b": 6.311, "c": 7.324, "beta": 114.95}, "sites": [["Ca", "4e", 0, 0.4553, 0.25], ["Al", "4a", 0, 0, 0], ["F", "4e", 0, 0.0598, 0.25], ["F", "8f", 0.0123, 0.2836, 0.9725], ["F", "8f", 0.2219, 0.0188, 0.6139]], "relaxed_in": "r²SCAN", "starting_structure": "a measured one from the Crystallography Open Database"}, "ground_state": {"method": "r²SCAN", "program": "our DFT code", "energy_above_hull_meV_per_atom": 5, "magnetic_order": "none"}, "notes_on_the_results": {"notes": ["Aligned by the mean electrostatic potential, HSE06's valence-band top lies 1.11 eV below r²SCAN's, and its conduction-band bottom 0.31 eV above r²SCAN's, whose gap is 8.21 eV with the supercell's settings. Unless it is said below, a deep level stays put while those edges move, so its depth changes by that edge's shift.", "The formation energies and levels are from single points in our DFT code with r²SCAN, at the same k-point, on the structures that VASP relaxed: the perfect cell's and the defect's at charges of +1, 0 and −1. The elements' energies are our DFT code's too, as the chemical potentials are. The structures, the spins and the orbitals that decide which states count are VASP's. So are r²SCAN's own gap and band edges above.", "The level (+1/−1) takes more than one electron at once (negative U), and there the charge 0 lies 0.52 eV higher.", "At a charge of +1, it has 6 F at 1.66 to 1.75 Å, where Al had 6 F at 1.76 to 1.87 Å. At a charge of −1, it has 4 F at 1.73 to 2.01 Å, where Al had 6 F at 1.76 to 1.87 Å (of which 2 F are now 2.27 to 2.56 Å away), and one F atom has moved 1.6 Å off its site.", "These energies put the crystal 5 meV per atom above its competing phases of other formulas, which is within the functional's error, so it is taken as level with them, which narrows the chemical potentials' range or fixes them.", "F₂ is taken as no richer than at 1000 K and 1 bar, and all else is at 0 K. With the Fermi level less than 5.21 eV above the valence-band top its energy is below zero, so it would form until it had pushed the Fermi level back.", "Only the nearest neighbours are listed, so longer bonds may be left out. HSE06 often makes so wide a gap too narrow, by a few tenths of an eV or, in the widest, by over 2 eV, so levels may lie further from one edge or both than is given, and one just inside the true gap may be missed. The edges' error also passes into the formation energies of charged states, and of those with a shallow or localised carrier."]}, "run_times": {"this_property": ["Our DFT code, r²SCAN single point, 5 runs: from 7 s (14 atoms, 60 k-points) to 70 s (70 atoms, 1 k-point, spin-polarised) on 4 vCPUs, summing to 3.5 min.", "Our DFT code, HSE06 single point with band energies (14 atoms, 32 k-points, bands at 2 k-points): 44 s on 16 vCPUs (AMD EPYC).", "Our DFT code, r²SCAN single point with band energies (14 atoms, 100 k-points, bands at 4 k-points): 11 s on 4 vCPUs (AMD EPYC).", "Our DFT code, r²SCAN DFPT Γ-point phonons, permittivity and Born charges with their ground state (14 atoms, 60 k-points, further k-points of its own for the field's response): 19 s on 16 vCPUs (AMD EPYC).", "pydefect, finite-size charge corrections, 11 runs: 2 to 3 s each on 4 vCPUs (AMD EPYC), summing to 28 s.", "Its runs, timed or not, include those on the perfect crystal, and any on an element, but not those behind its hull of competing phases."]}}